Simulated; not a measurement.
{"formula": "K3La3PuO8", "space_group": "R-3m", "property": "band gap", "method": {"name": "HSE06, without phonons or spin–orbit coupling", "program": "dft", "known_error": "We have no test on such magnets, and in our tests on four magnetic dioxides of actinides HSE06 missed the measured gap by 0.3 eV on average."}, "notes": ["The least direct gap is taken within one spin.", "Spin–orbit coupling, which is left out, splits a partly filled f shell, and may change this gap markedly.", "Coordinates of k are in the reciprocal axes of the conventional cell.", "The remaining notes are on the crystal's structure and ground state.", "A partly filled 5f shell has several states in r²SCAN, and a calculation can end in one that is up to 0.1 eV per atom above the lowest, with another gap and another ranking of the magnetic orders.", "r²SCAN puts the filled 5f levels of plutonium too high and the empty ones too low, so the real gap may be much wider than r²SCAN's, as it was by 1.5 to 2 eV in our tests of three dioxides.", "r²SCAN can choose the wrong magnetic order, or give one to a crystal that really has none."], "caution": "The crystal's structure or ground state is in some doubt; see the notes after the results.", "structure": {"cell": {"a": 7.342, "c": 18.725}, "sites": [["K", "9d", 0.5, 0, 0.5], ["La", "9e", 0.5, 0, 0], ["Pu", "3a", 0, 0, 0], ["O", "6c", 0, 0, 0.27], ["O", "18h", 0.1542, 0.8458, 0.0593]], "relaxed_in": "r²SCAN", "starting_structure": "a calculated one from the Alexandria database"}, "values": {"band_gap_eV": 3.15, "gap_type": "indirect", "valence_top_at": "Γ", "conduction_bottom_at": "zone-boundary point k = (0.5, 0, 0.5)", "least_direct_gap_eV": 3.36, "least_direct_gap_at": "zone-boundary point k = (0.5, 0, 0.5)", "band_gap_with_spin_orbit_eV": null}, "ground_state": {"method": "r²SCAN", "program": "dft", "energy_above_hull_meV_per_atom": 39, "band_gap_eV": 1.28, "band_gap_with_spin_orbit_eV": 1.03, "magnetic_order": "ferromagnetic", "kind_of_order_is_decided_in_this_method": false}, "notes_on_the_results": {"notes": ["Both edges belong to the majority spin.", "HSE06 with spin–orbit coupling isn't set up here for magnets. The change that the coupling makes in r²SCAN would leave a gap of 2.90 eV, but what it does to this partly filled shell there needn't hold in HSE06.", "The remaining notes are on the crystal's structure and ground state.", "The ground state's moments on plutonium are the spins alone, without the orbital moments that spin–orbit coupling brings. The real moments on plutonium, and their order, may be quite different, or they may vanish.", "The magnetic order is undecided, since the lowest states are too close to rank with confidence.", "The gap depends on the order: in r²SCAN and on the same k-points, another state, with opposed spins and no net moment, has a gap that is 0.08 eV wider.", "A distortion to a lower symmetry shifts atoms by up to 0.01 Å, which is averaged out in the structure that is given.", "A run with spin–orbit coupling can settle in several states, so it was started both afresh and from the saved density of a run without the coupling. The start from the density gives the values with the coupling, since it ended 63 meV per Pu atom below the fresh start, which had a gap of 1.32 eV. These starts can't rule out a still lower state. Each run that read the density was on the DFT code, and its time includes a repeat of the run that saved it."]}, "run_times": {"this_property": ["HSE06 single point with band energies, 2 runs (15 atoms, 3×3×3 k-mesh, bands at 7 k-points, spin-polarised): 7.5 to 7.7 min each on 16 vCPUs (Intel Xeon).", "PBEsol+U single point, 2 runs (15 atoms, 2×2×2 k-mesh, spin-polarised): 14 to 32 s each on 4 vCPUs (Intel Xeon).", "PBEsol+U search for the lowest filling of the orbitals (15 atoms, 2×2×2 k-mesh, spin-polarised, light settings): 51 s on 4 vCPUs (Intel Xeon).", "Together these used 4.2 vCPU-hours."]}}